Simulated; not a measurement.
{"reaction": "[Bi(H₂O)₈]³⁺ + C₃H₃N₂⁻ ⇌ [Bi(C₃H₄N₂)(OH)(H₂O)₅]²⁺ + 2 H₂O", "what": "Binding of C₃H₃N₂⁻, to give Bi(III) with 1 × imidazole, at a net charge of +2", "ligand": {"name": "imidazole", "as_a_neutral_molecule": "C₃H₄N₂", "SMILES_without_its_movable_protons,_and_with_its_donors_numbered": "c1c[n-:1]c[n:2]1"}, "about": "An equilibrium in water at 25 °C and infinite dilution, of the sort that decides what wet etches, cleans and polishes dissolve and keep in solution. A complex here has one central atom, and is given in its lowest form found, with whatever number of bound waters that has. Ions and ligands are crossed to fill series, so many of these species would really precipitate, polymerise or react further, or form too slowly to be seen, and none of that is considered.", "series": ["Binding of C₃H₃N₂⁻, to give M(III) with 1 × imidazole, at a net charge of +2", "Binding of L, with a charge of −1, to give Bi(III) with 1 × L, at a net charge of +2", "Binding of C₃H₃N₂⁻, to give Bi(III) with n × imidazole, at a net charge of +3 − n"], "method": {"solvent": "There are two models of the water, both inside a continuum. The fuller one gives each solute 12 explicit outer waters, beyond any that are bound to its centre. The other has no outer waters. The continuum has no hydrogen bonds, and hydrates small or highly charged ions too weakly, so without outer waters a reaction that neutralises charge is often too favourable by many powers of ten.", "structures": "The learned potential OrbMol-v2, with a cheap continuum and corrections from DFT, searched the number of bound waters, the donors, the protons' places, the shape and the conformation. The lowest forms were then relaxed in B3LYP-D4 by PySCF, in C-PCM water with SMD's radii, with def2-SVP on H to F, def2-TZVP on heavier atoms (less the main groups' f functions), and diffuse functions on N, chalcogens and halogens. They were ranked by their free energy in ωB97M-V, the main method, less 8 kJ/mol for each bound water, which is our estimate of its gain from outer waters. The lowest was given outer waters, as were any close second and any likely form with one or two more bound waters, which may last only among outer ones. The lowest of those was then taken, by that method and the potential's vibrations, or by DFT's own where those were in doubt. It's used in every method. The model with no outer waters uses the form from which that cluster was begun, which needn't be its own lowest. Except under its clusters, a species is described below as it is with no outer waters.", "outer_waters": "The learned potential searched about 250 arrangements of the outer waters on that form, and B3LYP-D4 relaxed the whole of the likeliest cluster in which the solute keeps its protons and ligands. Its vibrations are from one-sided differences of DFT's forces, less the potential's estimate of their anharmonic error. A solute X has the chemical potential of X(H₂O)₁₂, less that of (H₂O)₁₂ at a twelfth of the liquid's concentration. One minimum so stands for the liquid's many arrangements. Bound waters may come off as it relaxes, which leaves more than 12 outer ones, and those further ones are subtracted at water's own chemical potential. The solute's conformation isn't searched again among the waters, so it may keep an inner hydrogen bond that they would really open. A free ligand, or an ion with only water's ligands, usually has the mean of two or three independent searches. Any CCSD(T) value with outer waters is ωB97M-V's, plus what CCSD(T) changes in the reaction without them, in which each proton is for this counted as H₃O⁺ less H₂O. There is none if a species has another form among the waters.", "free_energies": "All methods share the terms for nuclear motion: a rigid rotor with B3LYP-D4's unscaled harmonic vibrations, from differences of its forces, with Grimme's free-rotor entropy for modes under about 100 cm⁻¹. Small imaginary wavenumbers, which waters' nearly free turns often give, count as real. The terms include the spin's multiplicity and the symmetry number, which for a complex and its clusters is that of its donors on the nearest ideal polyhedron, halved if it's chiral and its ligand isn't. A linear complex has the whole molecule's, if that is larger. Other forms, conformers and orbital degeneracy aren't counted. Solutes are at 1 mol/L, and water is the pure liquid.", "energies": "Final energies are single points by PySCF, in the def2-TZVPD basis with density fitting, in SMD's continuum of water at 25 °C, with SMD18's radii for Br and I and at least 2 Å for each metal. Elements past Kr have def2's scalar-relativistic core potentials, and there is no other relativity, no spin–orbit coupling and no counterpoise correction. The second continuum is C-PCM, with 1.2 times the van der Waals radii (1.32 Å for H, and at least 2.4 Å for metals) and no surface tensions. The values in a vacuum are on the same structures. There most ions with two or more negative charges don't bind their last electrons, which only the basis holds in. CCSD(T) is a composite estimate of its basis limit in a vacuum, with ωB97M-V's solvation energy added: Hartree–Fock in quadruple zeta, MP2's correlation extrapolated from triple and quadruple zeta (both by PySCF), and Psi4's DLPNO-CCSD(T) less its local MP2 in triple zeta, with its normal cut-offs, but for a tight one on pairs and looser ones on triples. The bases are jun-cc-pV(n+d)Z for H, B to F and Al to Cl, cc-pwCVnZ for the d block, and aug-cc-pwCVnZ less its highest diffuse shell for the heavier p block, with core potentials from Cu on. The d block's outer cores and the heavier p block's d shells are correlated, and other cores are frozen. On 14 small reactions of ours, the local approximation was 0.014 eV (0.6% of their mean size) from canonical CCSD(T) on average, and at most 0.04 eV (3%), and bound every complex a little too weakly.", "water": "With outer waters, a water molecule's chemical potential is the step from (H₂O)₁₂ to (H₂O)₁₃, by the means of about 16 searches of each. Without them, it's that of one molecule in the continuum, at 55.34 mol/L.", "properties": "Charges, spins and Wiberg's bond orders are of ωB97M-V's orbitals in SMD, in intrinsic atomic orbitals that are built on the free atoms' Hartree–Fock orbitals. The frontier levels are that calculation's too, where the lowest empty one is often a diffuse state, and the dipole is about the centre of mass.", "tests": "Of 464 species that were searched again with twice the starts, 13 came out over 14 kJ/mol lower with outer waters, which is 2.5 powers of ten in a constant, and 13 as much higher. The largest fall was 25 kJ/mol. Of 925 searches of outer waters on ions that had several, 1 ended over 25 kJ/mol above their middle one, or the lower of two. Such a stray is left out, but wouldn't be noticed in a complex with a ligand, which nearly always has only one. In 189 reactions with no outer waters, ωB97M-V/def2-QZVPPD was 2.9 kJ/mol from the main method on average (4.2% of their free energies' mean size). In 189 reactions with no outer waters, ωB97M-V by Psi4 was 0.9 kJ/mol from the main method on average (1.3% of their free energies' mean size).", "runs": "The runs below include those on rival forms, whose warnings needn't apply to the forms that are used."}, "results": [{"model": "with 12 outer waters", "equation": "[Bi(H₂O)₈]³⁺ + C₃H₃N₂⁻ ⇌ [Bi(C₃H₄N₂)(OH)(H₂O)₅]²⁺ + 2 H₂O", "known_error": "Against 553 binding constants that were measured, or follow from measured constants, ωB97M-V's values with 12 outer waters were 2.5 powers of ten off on average (50% of their mean size), with a mean error of +1.8. The other methods' average misses were: PBE0-D3(BJ) 3.3, r²SCAN-D4 2.9, CCSD(T) 2.5 (on 131). Between like-charged cases that differ only in the ion or the ligand, the 2741 changes were off by 67% of their measured mean size, and 92% of the 1754 of a power of ten or more had the right sign. Within one oxidation state, the 2708 changes were off by 67% of their measured mean size, and 92% of the 1736 of a power of ten or more had the right sign. The check of ωB97M-V, whose marks were 2 powers of ten, 50% and 85%, was missed. For the 270 with a ligand that we class, like this one, as binding by one donor, the mean error was +0.3, with a standard deviation of 1.9. For the 51 with this case's charges, the mean error was +0.3, with a standard deviation of 2.1. For the 3 with this ion, the mean error was +3.4. For the 24 with this ligand, the mean error was +1.0, with a standard deviation of 1.2.", "scatter": "Independent searches of one solute's outer waters scatter by about 6 kJ/mol, which here is a standard deviation of about 1.4 in the value.", "log₁₀ K of binding": {"ωB97M-V": 16.9, "PBE0-D3(BJ)": 17.3, "r²SCAN-D4": 15.7, "CCSD(T)": 19.3}, "agreement": "The 4 methods agree in sign, and span 3.6, or 21% of ωB97M-V's value. They share the structures and the model of the water, whose errors aren't in that spread."}, {"model": "with no outer waters", "equation": "[Bi(H₂O)₈]³⁺ + C₃H₃N₂⁻ ⇌ [Bi(C₃H₄N₂)(OH)(H₂O)₅]²⁺ + 2 H₂O", "known_error": "Against 553 binding constants that were measured, or follow from measured constants, ωB97M-V's values with no outer waters were 9.3 powers of ten off on average (185% of their mean size), with a mean error of +9.3. The other methods' average misses were: PBE0-D3(BJ) 10.0, r²SCAN-D4 10.1, LC-ωPBE-D3(BJ) 10.4, CCSD(T) 9.1 (on 188). Between like-charged cases that differ only in the ion or the ligand, the 2741 changes were off by 121% of their measured mean size, and 93% of the 1754 of a power of ten or more had the right sign. Within one oxidation state, the 2708 changes were off by 120% of their measured mean size, and 93% of the 1736 of a power of ten or more had the right sign. The check of ωB97M-V, whose marks were 2 powers of ten, 50% and 85%, was missed. For the 270 with a ligand that we class, like this one, as binding by one donor, the mean error was +6.9, with a standard deviation of 5.1. For the 51 with this case's charges, the mean error was +10.5, with a standard deviation of 5.4. For the 3 with this ion, the mean error was +9.9. For the 24 with this ligand, the mean error was +1.2, with a standard deviation of 1.1.", "log₁₀ K of binding": {"ωB97M-V": 22.0, "PBE0-D3(BJ)": 23.0, "r²SCAN-D4": 21.5, "LC-ωPBE-D3(BJ)": 24.8, "CCSD(T)": 24.4}, "agreement": "The 5 methods agree in sign, and span 3.3, or 15% of ωB97M-V's value. They share the structures and the model of the water, whose errors aren't in that spread.", "in_another_continuum": {"ωB97M-V in C-PCM": 30.3}}], "free_energy's_parts_kJ_per_mol": {"ωB97M-V energy in a vacuum": -1295.8, "ωB97M-V SMD solvation": 1186.0, "B3LYP-D4 nuclear motion, with spin and symmetry": -15.6, "total with no outer waters": -125.5, "ωB97M-V change to the model with outer waters": 29.2, "total with 12 outer waters": -96.3}, "species": [{"species": "[Bi(H₂O)₈]³⁺", "spin": "singlet", "coordination_number": 8, "shape": "square antiprismatic", "bonds_to_the_centre": [{"donor": "H₂O", "B3LYP-D4_lengths_Å": [2.504, 2.509, 2.511, 2.514, 2.514, 2.516, 2.525, 2.53], "ωB97M-V_bond_orders": [0.24, 0.24, 0.23, 0.23, 0.23, 0.23, 0.23, 0.23]}], "ωB97M-V_charges_e": {"Bi": 1.86, "H₂O, on average": 0.14}, "most_positive_proton": {"on": "O", "ωB97M-V_charge_e": 0.435, "B3LYP-D4_bond_length_Å": 0.972}, "ωB97M-V_levels_eV": {"highest filled": -11.112, "lowest empty": 0.342}, "ωB97M-V_dipole_D": 4.78, "ωB97M-V_SMD_solvation_energy_kJ_per_mol": -1848.2, "CCSD_T1_diagnostic": 0.0111, "B3LYP-D4_zero_point_energy_kJ_per_mol": 506.8, "B3LYP-D4_symmetric_stretch_of_the_bonds_to_the_centre_cm⁻¹": 307, "symmetry_number": 8, "searched": {"relaxations by the learned potential": 264, "constitutions ranked by DFT": 14, "forms that DFT began to relax": 6}, "other_forms": [{"form": "[Bi(H₂O)₉]³⁺", "spin": "singlet", "shape": "tricapped trigonal prismatic", "donors": {"H₂O": 9}, "free_energy_above_it_with_no_outer_waters_kJ_per_mol": {"ωB97M-V": 1.1, "PBE0-D3(BJ)": 6.5, "r²SCAN-D4": 0.2, "LC-ωPBE-D3(BJ)": 7.2}}, {"form": "[Bi(H₂O)₇]³⁺", "spin": "singlet", "shape": "capped trigonal prismatic", "donors": {"H₂O": 7}, "free_energy_above_it_with_no_outer_waters_kJ_per_mol": {"ωB97M-V": 16.7, "PBE0-D3(BJ)": 12.4, "r²SCAN-D4": 18.5, "LC-ωPBE-D3(BJ)": 12.3}}], "forms_compared_with_outer_waters": {"about": "Each is from its own search, and as DFT left it. Their free energies are by ωB97M-V and the learned potential's vibrations, and are unsure by about 10 kJ/mol. ", "forms": [{"form": "[Bi(H₂O)₈]³⁺", "spin": "singlet", "shape": "square antiprismatic", "donors": {"H₂O": 8}, "free_energy_kJ_per_mol": 0}, {"form": "[Bi(H₂O)₈]³⁺", "spin": "singlet", "shape": "dodecahedral", "donors": {"H₂O": 8}, "free_energy_kJ_per_mol": 7}]}, "its_clusters_with_outer_waters": [{"hydrogen_bonds_given_to_the_outer_waters": 15, "hydrogen_bonds_taken_from_them": 6, "ωB97M-V_charge_on_them_e": 0.73, "B3LYP-D4_bonds_to_the_centre_Å": {"H₂O": [2.469, 2.471, 2.498, 2.564, 2.564, 2.583, 2.588, 2.599]}, "ωB97M-V_chemical_potential_less_that_with_no_outer_waters_kJ_per_mol": -25.7}, {"hydrogen_bonds_given_to_the_outer_waters": 16, "hydrogen_bonds_taken_from_them": 6, "ωB97M-V_charge_on_them_e": 0.73, "B3LYP-D4_bonds_to_the_centre_Å": {"H₂O": [2.464, 2.497, 2.508, 2.54, 2.566, 2.571, 2.582, 2.61]}, "ωB97M-V_chemical_potential_less_that_with_no_outer_waters_kJ_per_mol": -30.3}]}, {"species": "C₃H₃N₂⁻", "spin": "singlet", "ωB97M-V_most_negative_donor's_charge_e": -0.58, "ωB97M-V_levels_eV": {"highest filled": -7.769, "lowest empty": 1.489}, "ωB97M-V_dipole_D": 1.73, "ωB97M-V_SMD_solvation_energy_kJ_per_mol": -265.9, "CCSD_T1_diagnostic": 0.0125, "B3LYP-D4_zero_point_energy_kJ_per_mol": 152.1, "symmetry_number": 2, "searched": {"relaxations by the learned potential": 132, "constitutions ranked by DFT": 1, "forms that DFT began to relax": 1}, "its_clusters_with_outer_waters": [{"hydrogen_bonds_given_to_the_outer_waters": 0, "hydrogen_bonds_taken_from_them": 4, "ωB97M-V_charge_on_them_e": -0.36, "ωB97M-V_chemical_potential_less_that_with_no_outer_waters_kJ_per_mol": 6.2}, {"hydrogen_bonds_given_to_the_outer_waters": 0, "hydrogen_bonds_taken_from_them": 4, "ωB97M-V_charge_on_them_e": -0.37, "ωB97M-V_chemical_potential_less_that_with_no_outer_waters_kJ_per_mol": -1.5}, {"hydrogen_bonds_given_to_the_outer_waters": 0, "hydrogen_bonds_taken_from_them": 4, "ωB97M-V_charge_on_them_e": -0.36, "ωB97M-V_chemical_potential_less_that_with_no_outer_waters_kJ_per_mol": -8.1}]}, {"species": "[Bi(C₃H₄N₂)(OH)(H₂O)₅]²⁺", "spin": "singlet", "coordination_number": 7, "shape": "distorted pentagonal bipyramidal", "opposite_each_other": ["H₂O and H₂O", "H₂O and OH"], "bonds_to_the_centre": [{"donor": "ring N of C₃H₄N₂", "B3LYP-D4_lengths_Å": [2.395], "ωB97M-V_bond_orders": [0.42]}, {"donor": "OH", "B3LYP-D4_lengths_Å": [2.14], "ωB97M-V_bond_orders": [0.69]}, {"donor": "H₂O", "B3LYP-D4_lengths_Å": [2.509, 2.524, 2.644, 2.722, 2.82], "ωB97M-V_bond_orders": [0.23, 0.23, 0.17, 0.14, 0.1]}], "ωB97M-V_charges_e": {"Bi": 1.74, "C₃H₄N₂": 0.28, "H₂O, on average": 0.11, "OH": -0.56}, "the_ligands'_movable_protons_are_on": {"ring N": 1}, "most_positive_proton": {"on": "O", "ωB97M-V_charge_e": 0.433, "B3LYP-D4_bond_length_Å": 0.972}, "ωB97M-V_levels_eV": {"highest filled": -9.495, "lowest empty": 0.511}, "ωB97M-V_dipole_D": 12.78, "ωB97M-V_SMD_solvation_energy_kJ_per_mol": -866.5, "CCSD_T1_diagnostic": 0.0131, "B3LYP-D4_zero_point_energy_kJ_per_mol": 537.6, "symmetry_number": 1, "searched": {"relaxations by the learned potential": 528, "constitutions ranked by DFT": 53, "forms that DFT began to relax": 13}, "other_forms": [{"form": "[Bi(C₃H₄N₂)(OH)(H₂O)₄]²⁺", "spin": "singlet", "shape": "pentagonal pyramidal", "donors": {"ring N of C₃H₄N₂": 1, "H₂O": 4, "OH": 1}, "the_ligands'_movable_protons_are_on": {"ring N": 1}, "free_energy_above_it_with_no_outer_waters_kJ_per_mol": {"ωB97M-V": -9.5, "PBE0-D3(BJ)": -9.0, "r²SCAN-D4": -8.0, "LC-ωPBE-D3(BJ)": -11.9}}, {"form": "[Bi(C₃H₄N₂)(OH)(H₂O)₃]²⁺", "spin": "singlet", "shape": "square pyramidal", "donors": {"ring N of C₃H₄N₂": 1, "H₂O": 3, "OH": 1}, "the_ligands'_movable_protons_are_on": {"ring N": 1}, "free_energy_above_it_with_no_outer_waters_kJ_per_mol": {"ωB97M-V": -12.8, "PBE0-D3(BJ)": -14.5, "r²SCAN-D4": -8.3, "LC-ωPBE-D3(BJ)": -19.8}}], "B3LYP-D4_harmonic_wavenumbers_cm⁻¹": "4i 27 46 52 56 58 70 74 90 99 110 116 127 135 140 144 158 158 168 174 182 195 197 219 238 247 269 309 316 375 407 436 446 479 530 586 591 622 653 688 763 821 862 893 930 956 1071 1100 1138 1199 1280 1373 1460 1536 1559 1571 1575 1579 1583 1590 3276 3286 3294 3590 3720 3735 3738 3753 3759 3785 3813 3813 3817 3834 3839", "B3LYP-D4_atoms_Å": "Bi 0.000 0.000 0.000; C -2.691 -3.669 -0.427; C -1.475 -3.040 -0.365; N -1.691 -1.686 -0.188; C -3.006 -1.496 -0.142; N -3.636 -2.676 -0.284; H -2.963 -4.713 -0.556; H -0.474 -3.459 -0.435; H -3.515 -0.544 -0.012; O 2.460 0.410 0.877; O -2.039 0.976 1.686; O 1.178 -1.195 -1.327; O 1.375 1.981 -1.261; O 0.510 -1.654 1.817; O -1.364 0.747 -1.987; H 2.694 1.181 0.331; H -1.652 1.620 2.301; H -1.038 1.608 -2.301; H 0.962 2.858 -1.199; H 1.174 -1.314 2.440; H 0.628 -1.707 -1.942; H -2.437 0.301 2.257; H -4.647 -2.805 -0.285; H 2.484 0.731 1.793; H -2.307 0.885 -1.792; H 1.476 1.818 -2.213; H -0.264 -1.881 2.360", "forms_compared_with_outer_waters": {"about": "Each is from its own search, and as DFT left it. Their free energies are by ωB97M-V and the learned potential's vibrations, and are unsure by about 10 kJ/mol. ", "forms": [{"form": "[Bi(C₃H₄N₂)(OH)(H₂O)₅]²⁺", "spin": "singlet", "shape": "pentagonal bipyramidal", "donors": {"ring N of C₃H₄N₂": 1, "H₂O": 5, "OH": 1}, "the_ligands'_movable_protons_are_on": {"ring N": 1}, "free_energy_kJ_per_mol": 0}, {"form": "[Bi(C₃H₄N₂)(OH)(H₂O)₄]²⁺", "spin": "singlet", "shape": "pentagonal pyramidal", "donors": {"ring N of C₃H₄N₂": 1, "H₂O": 4, "OH": 1}, "the_ligands'_movable_protons_are_on": {"ring N": 1}, "free_energy_kJ_per_mol": 1}]}, "its_clusters_with_outer_waters": [{"hydrogen_bonds_given_to_the_outer_waters": 11, "hydrogen_bonds_taken_from_them": 6, "ωB97M-V_charge_on_them_e": 0.34, "B3LYP-D4_bonds_to_the_centre_Å": {"ring N of C₃H₄N₂": [2.397], "OH": [2.182], "H₂O": [2.519, 2.525, 2.644, 2.7, 2.746]}, "ωB97M-V_chemical_potential_less_that_with_no_outer_waters_kJ_per_mol": -18.0}], "the_first_cluster's_B3LYP-D4_atoms_Å": "Bi 0.000 0.000 0.000; C -3.254 -3.214 -0.352; C -1.940 -2.817 -0.337; N -1.903 -1.450 -0.149; C -3.162 -1.031 -0.053; N -4.003 -2.072 -0.171; H -3.712 -4.192 -0.472; H -1.037 -3.409 -0.444; H -3.480 -0.002 0.097; O 2.137 0.339 1.519; O -1.494 0.674 2.203; O 1.152 -1.402 -1.212; O 1.483 1.843 -1.302; O 0.420 -1.820 1.690; O -1.319 0.756 -2.016; H 2.873 0.017 0.953; H -0.905 1.144 2.848; H -0.716 1.098 -2.720; H 1.145 2.693 -0.927; H 0.795 -2.621 1.223; H 0.929 -1.358 -2.170; H -1.746 -0.179 2.627; H -5.038 -2.014 -0.139; H 2.229 1.315 1.621; H -1.790 -0.005 -2.448; H 2.463 1.839 -1.154; H 1.158 -1.436 2.195; O -2.168 3.109 -0.716; H -2.705 2.844 0.070; H -1.997 2.274 -1.201; O -6.827 -1.944 -0.115; H -7.194 -1.578 0.706; H -7.198 -1.385 -0.816; O 4.184 1.708 -0.980; H 4.649 1.862 -1.815; H 4.178 0.728 -0.859; O 1.377 -3.716 0.071; H 2.317 -3.917 0.194; H 1.351 -2.939 -0.555; O 0.493 -1.264 -3.939; H 1.039 -1.712 -4.603; H 0.631 -0.297 -4.075; O 0.639 1.458 -3.789; H 1.109 1.720 -2.953; H 0.650 2.226 -4.379; O 0.292 3.969 -0.094; H -0.652 3.699 -0.278; H 0.383 4.880 -0.412; O 1.859 3.028 1.951; H 1.305 3.439 1.244; H 2.554 3.670 2.158; O -1.922 -1.899 3.170; H -2.618 -2.340 2.660; H -1.096 -2.064 2.662; O 0.186 2.004 3.867; H -0.253 2.719 4.352; H 0.807 2.455 3.245; O -3.524 2.344 1.548; H -4.328 1.831 1.376; H -2.848 1.679 1.837; O -2.220 -1.355 -3.465; H -2.444 -2.141 -2.944; H -1.281 -1.487 -3.735; O 3.671 -0.897 -0.444; H 2.786 -1.157 -0.825; H 4.192 -1.708 -0.357"}], "run_times": ["a search by a learned potential (OrbMol-v2, with a cheap continuum), with single points by B3LYP-D4 in C-PCM water in PySCF, 4 runs (3 to 28 atoms): 18 to 502 s each on 8 vCPUs (AMD EPYC, Intel Xeon).", "relaxation of the likeliest forms by B3LYP-D4 in C-PCM water, in PySCF, 3 runs (24 to 28 atoms): 127 to 1,050 s each on 8 vCPUs (AMD EPYC).", "a search by a learned potential (OrbMol-v2, with a cheap continuum), with single points and forces by B3LYP-D4 in C-PCM water in PySCF, 3 runs (27 to 30 atoms): 463 to 1,074 s each on 8 vCPUs (AMD EPYC).", "relaxation of the likeliest forms by B3LYP-D4 in C-PCM water, in PySCF, 2 runs (3 to 8 atoms): 17 to 31 s each on 4 vCPUs (AMD EPYC).", "vibrations by B3LYP-D4 in C-PCM water, in PySCF, 2 runs (3 to 8 atoms): 5 to 59 s each on 4 vCPUs (AMD EPYC).", "def2-TZVPD single points in PySCF, in four functionals in SMD water, and in ωB97M-V also in C-PCM and a vacuum, 12 runs (3 to 28 atoms): 11 to 1,526 s each on 4 vCPUs (AMD EPYC, Intel Xeon).", "vibrations by B3LYP-D4 in C-PCM water, in PySCF, 6 runs (21 to 28 atoms): 353 to 1,004 s each on 16 vCPUs (AMD EPYC, Intel Xeon).", "a search of outer waters by a learned potential (OrbMol-v2, with a cheap continuum), 10 runs (44 to 66 atoms): 441 to 1,936 s each on 32 vCPUs (AMD EPYC, Intel Xeon).", "relaxation with outer waters by B3LYP-D4 in C-PCM water, in PySCF, 8 runs (44 to 64 atoms): 346 to 1,227 s each on 16 vCPUs (AMD EPYC, Intel Xeon).", "def2-TZVPD single points in PySCF, in three functionals in SMD water, 7 runs (60 to 66 atoms): 803 to 1,315 s each on 32 vCPUs (AMD EPYC, Intel Xeon).", "vibrations with outer waters by B3LYP-D4 in C-PCM water, in PySCF, 13 runs (44 to 66 atoms): 1,259 to 3,402 s each on 32 vCPUs (AMD EPYC, Intel Xeon).", "def2-TZVPD single points in PySCF, in three functionals in SMD water, 3 runs (44 atoms): 520 to 777 s each on 16 vCPUs (AMD EPYC).", "relaxation of the likeliest forms by B3LYP-D4 in C-PCM water, in PySCF (30 atoms): 509 s on 16 vCPUs (Intel Xeon).", "a search for forms with more bound waters by a learned potential (OrbMol-v2, with a cheap continuum), with single points by B3LYP-D4 in C-PCM water in PySCF (30 atoms): 98 s on 8 vCPUs (Intel Xeon).", "relaxation with outer waters by B3LYP-D4 in C-PCM water, in PySCF, 2 runs (63 to 66 atoms): 923 to 1,206 s each on 32 vCPUs (AMD EPYC)."]}